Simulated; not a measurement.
{"formula": "ZrIrSn", "space_group": "P-62c", "property": "relaxed structure and ground state", "method": {"name": "LDA", "program": "dft", "in_general": "The crystal is relaxed with density functional theory in a plane-wave PAW code, using LDA, the local density approximation, with spin. DFT starts from a learned potential's guess (PET-MAD or PET-OMat) where that lies near the starting structure, and from the starting structure too where the guess goes far. A few collinear magnetic orders are tried wherever a moment survives, and the relaxation keeps the starting symmetry unless such an order lowers it. All this is at 0 K, for perfectly ordered crystals, without zero-point energy, spin–orbit coupling, a Hubbard U or long-range dispersion forces.", "caveats": ["Its PAW files were made for PBE, and in tests two programs' LDA formation energies typically differed by 0.01 eV per atom, and by 0.02 in oxides."]}, "structure": {"cell": {"a": 7.266, "c": 7.247}, "sites": [["Zr", "6h", 0.0205, 0.4057, 0.25], ["Ir", "2b", 0, 0, 0.25], ["Ir", "4f", "1/3", "2/3", 0.5383], ["Sn", "6g", 0.729, 0, 0]], "relaxed_in": "LDA", "starting_structure": "a calculated one from the Materials Project", "before_relaxation": {"space_group": "P-62c", "cell": {"a": 7.352, "c": 7.406}, "sites": [["Zr", "6h", 0.0189, 0.4045, 0.25], ["Ir", "2b", 0, 0, 0.25], ["Ir", "4f", "1/3", "2/3", 0.5385], ["Sn", "6g", 0.7296, 0, 0]]}}, "values": {"volume_Å3_per_atom": 18.41, "density_g_per_cm3": 12.09, "formation_energy_eV_per_atom": -0.79, "band_gap_eV": 0.0, "magnetic_order": "none"}, "notes_on_the_results": {"notes": ["Relaxed ZrIrSn: space group P-62c, 18 atoms in the primitive cell, 18.41 Å³ per atom, 12.09 g/cm³", "Neighbours: Zr has 5 Ir (2 at 2.81, 1 at 2.88 and 2 at 2.97 Å), 6 Sn (2 at 3.03, 2 at 3.06 and 2 at 3.20 Å) and 4 Zr (2 at 3.63 and 2 at 3.65 Å). Ir1 has 6 Sn at 2.68 Å and 3 Zr at 2.88 Å. Ir2 has 3 Sn at 2.69 Å, 6 Zr (3 at 2.81 and 3 at 2.97 Å) and 1 Ir at 3.07 Å. Sn has 4 Ir (2 at 2.68 and 2 at 2.69 Å) and 6 Zr (2 at 3.03, 2 at 3.06 and 2 at 3.20 Å). The shortest Sn–Sn distance is 3.41 Å.", "Formation energy: −0.790 eV per atom, from ω-Zr (space group P6/mmm; LDA puts this form 15 meV per atom lower than hcp Zr), fcc Ir (space group Fm-3m) and white Sn (space group I4_1/amd; LDA puts this form 18 meV per atom lower than grey Sn).", "Magnetism: no moments. No lower state came from starting with parallel or opposed spins.", "Band gap (LDA): none, so it is a metal. The density of states at the Fermi level, averaged over about 0.1 eV, is 0.43 per eV per atom."]}, "run_times": {"this_calculation": ["The learned potential PET-MAD, first guess at the structure, which DFT may not use (18 atoms): 11 s on 4 vCPUs (AMD EPYC).", "LDA single point, 11 runs (18 atoms): from 14 s (5×5×5 k-mesh, light settings) to 37 s (7×7×7 k-mesh) on 4 vCPUs (AMD EPYC), summing to 4.5 min.", "LDA single point, 2 runs (36 atoms, spin-polarised, light settings): 66 s (90 k-points) and 2.5 min (108 k-points) on 16 vCPUs (Intel Xeon).", "LDA relaxation (18 atoms, 5×5×5 k-mesh, 6 steps): 22 s on 16 vCPUs (Intel Xeon).", "LDA single point with band energies (18 atoms, 6×6×6 k-mesh, bands at 80 k-points): 31 s on 16 vCPUs (Intel Xeon).", "Together these used 91 vCPU-minutes."]}}